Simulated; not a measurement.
{"formula": "Rb2NaNiF6", "space_group": "I4/mmm", "property": "orbital make-up of the electronic states", "method": {"name": "r²SCAN+U (U = 2.4 eV on Ni), with Löwdin's projections of the states", "program": "our DFT code", "known_error": "In our tests on eleven compounds of Cr to Ni, VASP's U, which acts on other orbitals than our DFT code's, gave the d states 1 to 9 points more of the valence edge, in one made the lowest empty state another band's, and moved the d states' centre up by up to 0.4 eV and the anion's p down by up to 0.6 in the five where those were compared, while another choice of orbitals often changes a share by 10 to 60% of itself."}, "notes": ["Our DFT code projects the states on free atoms' orbitals, made orthogonal by Löwdin's method, and our own script averages over energy, so counts and shares are approximate.", "A shell's centre is the mean energy of the middle 80% of its filled states, over all its element's atoms, and its marks are the means around their 10% and 90% points. Its count includes its share of the bonds, so a formally empty shell has one too.", "What a shell has below the lowest energy that is counted, as in the 2s bands of N, O and F, is left out, so its count can be short.", "Energies are from the valence-band top, and states are counted down to −12 eV, or −17 for Rb 4p. A shell may have gaps between its marks, so its centre is a mean and needn't be a level. Weight in a distant band can pull a mark far out, and the centre too.", "The U lowers the filled states of the shell that it acts on and raises the empty ones, so these figures depend on its size.", "The shares of the highest filled and the lowest empty state are means over any states that are degenerate with them. Those within 0.3 eV can differ, since a flatter band nearby can outweigh that state.", "The rest of the states lies in shells that aren't named, such as most elements' outer s, or in no orbital, as between the atoms. Most metals' empty p shells aren't projected on, so their neighbours' counts and shares take in part of that weight.", "These states are calculated without spin–orbit coupling, which would split Rb 4p.", "The remaining notes are on the crystal's structure and ground state.", "In our tests on five chlorides and bromides, the gap in r²SCAN with a U was up to 1.5 eV too narrow. We have tested no fluoride, whose gap may be several eV too narrow.", "r²SCAN+U can choose the wrong magnetic order, or give one to a crystal that really has none.", "With a U, an order of the d orbitals can distort a crystal far more than it really does."], "caution": "The crystal's structure or ground state is in some doubt; see the notes after the results.", "structure": {"cell": {"a": 5.827, "c": 8.525}, "sites": [["Rb", "4d", 0, 0.5, 0.25], ["Na", "2a", 0, 0, 0], ["Ni", "2b", 0, 0, 0.5], ["F", "4e", 0, 0, 0.2641], ["F", "8h", 0.2786, 0.2786, 0]], "relaxed_in": "r²SCAN+U (U = 2.4 eV on Ni)", "starting_structure": "a calculated one from the Materials Project"}, "values": {"filled_shells": {"Rb 4p": {"electrons_per_atom": 6.0, "centre_eV": -7.61, "lower_mark_eV": -7.8, "upper_mark_eV": -7.1}, "Ni 3d": {"electrons_per_atom": 7.9, "centre_eV": -3.23, "lower_mark_eV": -5.1, "upper_mark_eV": -1.0}, "F 2p": {"electrons_per_atom": 5.7, "centre_eV": -2.35, "lower_mark_eV": -4.5, "upper_mark_eV": -1.1}}, "shares_within_0.3_eV_of_the_valence_band_top_percent": {"F 2p": 66, "Ni 3d": 31, "the rest": 2}, "shares_within_0.3_eV_of_the_conduction_band_bottom_percent": {"Ni 3d": 54, "F 2p": 43, "the rest": 3}, "shares_of_the_highest_filled_state_percent": {"F 2p": 68, "Ni 3d": 31, "the rest": 1}, "shares_of_the_lowest_empty_state_percent": {"Ni 3d": 56, "F 2p": 40, "the rest": 5}, "other_spins_edge_below_the_valence_band_top_eV": 0.8, "other_spins_edge_above_the_conduction_band_bottom_eV": 1.51, "top_and_bottom_have_opposite_spins": false}, "ground_state": {"method": "r²SCAN+U", "program": "our DFT code", "energy_above_hull_meV_per_atom": 0, "magnetic_order": "ferromagnetic", "kind_of_order_is_decided_in_this_method": false}, "notes_on_the_results": {"notes": ["The highest energy at which Rb 4p holds most of the states is −7.31 eV, and the next band begins 1.65 eV above that.", "The remaining notes are on the crystal's structure and ground state.", "The starting structure has space group Fm-3m with 10 atoms in the primitive cell.", "The electrons with a U may settle in several states, and this is the lowest that a search found in this cell.", "The search for the ground state also went on from the structure and moments of another calculation of this crystal, which had ended lower than its usual starts, and whose times aren't counted here. That calculation began from its own structure, in space group P4/mmm, which may have been a measured one."]}, "run_times": {"this_property": ["Our DFT code, r²SCAN+U single point with density of states (10 atoms, 6×6×6 k-mesh, 13×13×13 k-mesh for the density of states, spin-polarised): 26 s on 16 vCPUs (Intel Xeon)."]}}